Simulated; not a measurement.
{"formula": "AuV2S4", "space_group": "Imm2", "property": "surface energy and band edges", "of": {"face": "(0 1 0)", "terminations": ["2 S, with 2 V at 1.44 Å beneath it as cut", "Au, with 2 S at 2.30 Å beneath it as cut"]}, "method": {"name": "r²SCAN on a slab, with HSE06 for the band edges that are marked so", "program": "dft", "known_error": "Magnets with a gap are untested, and on ten faces of other crystals ionisation energies were on average 0.8 eV too low in r²SCAN and 0.4 eV off in HSE06, and up to 1.7 and 1.1 too low."}, "notes": ["The slab was started in the crystal's magnetic order, and no other was tried at the face.", "The band edges given are the crystal's own.", "The surface stress is rough: in our test on one face of a metal, it went from 0.8 to 1.9 N/m with the mesh and the thickness.", "The moments are sizes, for each element's outermost atoms, however deep those lie. Each is within a sphere whose radius is about 0.4 of its atom's shortest bond, so a change in that bond at the face changes the value by that alone.", "The cut breaks 5.5 Au–S (2.29 Å) bonds per nm², for the two new faces together.", "The slab's two sides differ, so its energy and stress are their means, and any pair of numbers is in the order of the terminations.", "The slab's atoms weren't shaken in DFT, so any distortion that orders the orbitals at the face may have been missed. In our tests with a U on six faces whose ions have a choice of orbitals, shaking lowered two surface energies, by 12 and 23%.", "The slab is bare and stoichiometric. A learned potential (PET-OMat) chose its cut and starting positions, from which r²SCAN relaxed it, with its middle held. A reconstruction may have been missed.", "The values leave out spin–orbit coupling.", "The remaining notes are on the crystal's structure and ground state.", "r²SCAN can choose the wrong magnetic order, or give one to a crystal that really has none."], "caution": "Some of these results are doubtful; see the notes after them.", "structure": {"cell": {"a": 3.229, "b": 14.921, "c": 5.631}, "sites": [["Au", "2a", 0, 0, 0], ["V", "4d", 0, 0.2499, 0.3329], ["S", "4d", 0, 0.1535, 1.0008], ["S", "4d", 0, 0.3463, 1.0007]], "relaxed_in": "r²SCAN", "starting_structure": "a calculated one, made by putting other elements into a structure from the Materials Project or the Crystallography Open Database and relaxing it with the learned potential PET-OMat", "slab": {"atoms": 56, "thickness_A": 29.8, "surface_cell": {"a": 3.23, "b": 11.26, "gamma": 90.0}}}, "values": {"mean_surface_energy_J_per_m2": 0.8, "ionisation_energy_eV": [6.1, 4.77], "electron_affinity_eV": [5.81, 4.48], "ionisation_energy_hse06_eV": [6.71, 4.95], "electron_affinity_hse06_eV": [5.87, 4.12], "work_function_eV": [5.97, 4.64], "mean_tensile_surface_stress_averaged_over_directions_N_per_m": 1.1, "outer_atoms_move_out_from_slab_middle_A": [{"S": -0.01}, {"Au": -0.03}], "moment_within_spheres_of_topmost_atoms_μB": [{"V": 0.82}, {"V": 0.77}], "their_moment_within_spheres_in_the_crystal_μB": [{"V": 0.88}, {"V": 0.88}]}, "ground_state": {"method": "r²SCAN", "program": "dft", "energy_above_hull_meV_per_atom": 27, "magnetic_order": "antiferromagnetic"}, "notes_on_the_results": {"notes": ["The slab has no gap. That may be because its faces have states of their own or charge passes between them, but also because its d or f electrons have filled other orbitals than in the crystal, so all its values are doubtful.", "HSE06 was run on a mesh that is coarse for a slab with no gap, so its band edges are less sure.", "Another cut of this face gives 0.8 J/m².", "The remaining notes are on the crystal's structure and ground state.", "In its magnetic order, a distortion shifts atoms by up to 0.02 Å, which is averaged out in the structure that is given.", "The ground state's band edges weren't searched for again with spin–orbit coupling, so its gap with that may be too wide.", "Calculated moments can open a gap as narrow as this crystal's in one that is really a metal, as r²SCAN's do in TaSe₂, though a real gap may also be wider."]}, "run_times": {"this_property": ["The learned potential PET-OMat, first guess at the structure, which DFT may not use (28 atoms): 11 s on 4 vCPUs (AMD EPYC).", "The learned potential PET-OMat, screening and relaxations of candidate slabs, 5 runs: from 50 s (at most 96 atoms, 1 face) to 4.6 min (at most 200 atoms, 9 faces) on 16 vCPUs, summing to 13 min.", "r²SCAN single point, 26 runs (spin-polarised): from 39 s (28 atoms, 27 k-points, cell with vacuum) to 31 min (84 atoms, 34 k-points, cell with vacuum) on 16 vCPUs (Intel Xeon), summing to 3.6 h.", "r²SCAN single point (28 atoms, 10 k-points, spin-polarised, cell with vacuum): 3.2 min on 4 vCPUs (Intel Xeon).", "r²SCAN single point, 4 runs (140 atoms, 34 k-points, spin-polarised, cell with vacuum): 25 to 34 min each on 32 vCPUs (Intel Xeon), summing to 1.9 h.", "r²SCAN relaxation in a fixed cell, 13 runs (spin-polarised, cell with vacuum): from 51 s (28 atoms, 14 k-points, 5 steps) to 26 min (84 atoms, 12 k-points, 7 steps) on 16 vCPUs (Intel Xeon), summing to 2.0 h.", "r²SCAN relaxation in a fixed cell, 3 runs (spin-polarised, cell with vacuum): from 9.4 min (140 atoms, 12 k-points, 5 steps) to 22 min (84 atoms, 24 k-points, 11 steps) on 32 vCPUs (Intel Xeon), summing to 52 min.", "r²SCAN single point with band energies, 4 runs (spin-polarised): from 28 s (28 atoms, 24 k-points, bands at 1 k-point) to 10 min (56 atoms, 85 k-points, bands at 23 k-points, cell with vacuum) on 16 vCPUs (Intel Xeon), summing to 16 min.", "r²SCAN single point with band energies (140 atoms, 34 k-points, bands at 16 k-points, spin-polarised, cell with vacuum): 30 min on 32 vCPUs (Intel Xeon).", "HSE06 single point with band energies, 2 runs (28 atoms, 24 k-points, bands at 6 k-points, spin-polarised): 3.3 to 4.3 min each on 32 vCPUs (Intel Xeon).", "PBEsol+U single point, 4 runs (28 atoms, 6 k-points, spin-polarised): 28 to 53 s each on 4 vCPUs (AMD EPYC), summing to 2.7 min.", "PBEsol+U search for the lowest filling of the orbitals (28 atoms, 6 k-points, spin-polarised, light settings): 12 min on 4 vCPUs (AMD EPYC).", "HSE06 single point, 3 runs (spin-polarised, cell with vacuum): from 4.0 min (28 atoms, 14 k-points) to 22 min (56 atoms, 7 k-points) on 16 vCPUs (Intel Xeon), summing to 32 min.", "HSE06 single point (84 atoms, 7 k-points, spin-polarised, cell with vacuum): 53 min on 32 vCPUs (Intel Xeon).", "HSE06 single point, with its SCF unconverged, 2 runs (84 atoms, 7 k-points, spin-polarised, cell with vacuum): 72 min to 1.7 h each on 32 vCPUs (Intel Xeon).", "Together these used 336 vCPU-hours.", "These runs were for 6 cuts of its faces together."]}}